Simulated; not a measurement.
{"formula": "Sc5TiCu6", "space_group": "Immm", "property": "plasma frequency and Fermi velocity", "method": {"name": "r²SCAN", "program": "The DFT code and BoltzTraP2 26.3.1", "known_error": "In our tests on 28 metals, its plasma frequencies missed the measured ones by 13% in the median and were mostly too high, most of all in the magnets Fe and FeSn, at 1.7 and 2.6 times the measured."}, "notes": ["BoltzTraP2 interpolated the bands from 3306 irreducible k-points. The sums over the Fermi surface are at 300 K, without spin–orbit coupling. The plasma frequency is Drude's, unscreened. All electrons are taken to have one mean free path λ, which isn't calculated. Correlations that make electrons heavier are left out."], "values": {"plasma_frequency_eV": 3.5, "rms_fermi_velocity_1e5_m_per_s": 3.44, "resistivity_times_mean_free_path_1e-16_ohm_m2": 14.5, "lowest_plasma_frequency_eV": 2.88, "highest_plasma_frequency_eV": 3.85, "resistivity_times_mean_free_path_along_best_axis_1e-16_ohm_m2": 12.9, "resistivity_times_mean_free_path_along_worst_axis_1e-16_ohm_m2": 19.6}, "structure": {"cell": {"a": 4.53, "b": 6.439, "c": 13.563}, "sites": [["Sc", "2a", 0, 0, 0], ["Sc", "4i", 0, 0, 0.3258], ["Sc", "4j", 0.5, 0, 0.1621], ["Ti", "2d", 0.5, 0, 0.5], ["Cu", "4h", 0, 0.2153, 0.5], ["Cu", "8l", 0, 0.2724, 0.1583]], "relaxed_in": "r²SCAN", "starting_structure": "a calculated one from the Alexandria database"}, "ground_state": {"method": "r²SCAN", "program": "dft", "energy_above_hull_meV_per_atom": 25, "magnetic_order": "none"}, "notes_on_the_results": {"notes": ["The plasma frequency is 3.85 eV along c, 3.71 along a and 2.88 along b, with a root mean square of 3.50. On their own k-mesh, these sums have 0.65 states per eV and atom at the Fermi level.", "The resistivity times λ is 12.9 × 10⁻¹⁶ Ω m² along c, 12.9 along a and 19.6 along b, with a harmonic mean of 14.5."]}, "run_times": {"this_property": ["r²SCAN single point with band energies, 13 runs (12 atoms, 240 k-points): from 9 s (bands at 188 k-points) to 89 s (bands at 826 k-points) on 16 vCPUs, summing to 7.8 min.", "BoltzTraP2, band interpolation and Boltzmann transport, 4 runs (12 atoms, 9 bands): from 3 s (188 irreducible k-points) to 11 s (1,178 irreducible k-points) on 4 vCPUs, summing to 23 s.", "BoltzTraP2, band interpolation and Boltzmann transport (12 atoms, 9 bands, 3,306 irreducible k-points): 37 s on 32 vCPUs (AMD EPYC).", "Together these used 2.4 vCPU-hours."]}}